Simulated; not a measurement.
{"formula": "Al4SiO8", "space_group": "C2/m", "property": "spin–orbit splittings at the band edges", "method": {"name": "r²SCAN with spin–orbit coupling", "program": "dft", "known_error": "In our tests on 11 semiconductors with no atom heavier than tellurium, r²SCAN's split-off energies were typically 5% under the measured ones (in Carrier and Wei, arXiv:cond-mat/0403409), while its gaps are usually too narrow, and its spin splittings have had only one test against measurement (Sakano et al., arXiv:1205.3005)."}, "notes": ["The bands, and so the gap, were made self-consistent with spin–orbit coupling, with no atom moved.", "The crystal has an inversion, which with time reversal keeps every level twofold, so no band's spins are split.", "Coordinates of k are in the reciprocal axes of the conventional cell.", "The remaining notes are on the crystal's structure and ground state.", "The gap in r²SCAN is typically 20 to 30% too narrow, by our tests."], "values": {"r²SCAN_gap_without_the_coupling_eV": 5.53, "r²SCAN_gap_with_the_coupling_eV": 5.53, "valence_top_at": "near k = (0.83, 0, −0.42)", "conduction_bottom_at": "Γ", "valence_spin_splitting_meV": 0, "valence_spin_splitting_coefficient_α_eV_Å": 0, "conduction_spin_splitting_meV": 0, "conduction_spin_splitting_coefficient_α_eV_Å": 0}, "measured": ["Measured on Al4SiO8 (mullite, Pbam): band gap 7.7 eV (single crystal, electron energy loss).", "Measured on Al4SiO8 (mullite, Pbam): band gap 7.7 eV (single crystal, 2:1-mullite)."], "structure": {"cell": {"a": 11.779, "b": 2.854, "c": 9.036, "beta": 125.56}, "sites": [["Al", "4i", 0.2415, 0, 0.6399], ["Al", "4i", 0.4611, 0, 0.2804], ["Si", "2a", 0, 0, 0], ["O", "4i", 0.1116, 0, 0.6974], ["O", "4i", 0.1577, 0, 0.2116], ["O", "4i", 0.3558, 0, 0.5391], ["O", "4i", 0.4427, 0, 0.0728]], "relaxed_in": "r²SCAN", "starting_structure": "a calculated one from the Open Quantum Materials Database"}, "ground_state": {"method": "r²SCAN", "program": "dft", "energy_above_hull_meV_per_atom": 61, "magnetic_order": "none"}, "notes_on_the_results": {"notes": ["Without the coupling, neither edge is a threefold level that lies clear of the other bands, so no split-off energy is given."]}, "run_times": {"this_property": ["r²SCAN+SOC single point with band energies (13 atoms, 80 k-points, with a search for the band edges over many further k-points): 8 s on 16 vCPUs (AMD EPYC)."]}}